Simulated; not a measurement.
{"formula": "ZnSnSbAs", "space_group": "Cc", "property": "surface energy and band edges", "of": {"face": "(1 0 -1)", "terminations": ["Sn, with Zn at 0.17 Å beneath it as cut", "Sb, with As at 0.18 Å beneath it as cut"]}, "method": {"name": "r²SCAN+rVV10 on a slab", "program": "dft"}, "notes": ["The cut breaks 3.1 Sn–As (2.63 Å) and 3.1 Zn–Sb (2.63 Å) bonds per nm², for the two new faces together.", "The slab's two sides differ, so its energy and stress are their means, and any pair of numbers is in the order of the terminations.", "The slab is bare and stoichiometric. A learned potential (PET-OMat) chose its cut.", "The values leave out spin–orbit coupling.", "The remaining notes are on the crystal's structure and ground state.", "The ground state's two gaps alone don't show whether spin–orbit coupling has inverted the bands.", "With spin–orbit coupling a gap in r²SCAN+rVV10 is usually too narrow, unless the bands are inverted, so it needn't be nearer the real one than the gap without."], "caution": "Some of these results are doubtful; see the notes after them.", "structure": {"cell": {"a": 8.575, "b": 8.574, "c": 7.418, "beta": 125.18}, "sites": [["Zn", "4a", 0, 0.1393, 0], ["Sn", "4a", 0.025, 0.3851, 0.5], ["Sb", "4a", 0.1249, 0.1114, 0.7507], ["As", "4a", 0.1498, 0.3632, 0.2494]], "relaxed_in": "r²SCAN+rVV10", "starting_structure": "a calculated one from the Open Quantum Materials Database", "slab": {"atoms": 80, "thickness_A": 17.5, "surface_cell": {"a": 8.57, "b": 14.87, "gamma": 90.0}}}, "values": {"mean_surface_energy_J_per_m2": null, "ionisation_energy_eV": null, "electron_affinity_eV": null}, "ground_state": {"method": "r²SCAN+rVV10", "program": "dft", "energy_above_hull_meV_per_atom": 12, "magnetic_order": "none"}, "notes_on_the_results": {"notes": ["As cut, the slab seems to have an electric field inside, from a polar cut or from charge that passes between its sides, and it wasn't relaxed. Another termination of this face needn't have one. Such a field tilts a slab's levels, and makes its energy depend on its thickness. So its figures are unreliable, and none is given as a value.", "The remaining notes are on the crystal's structure and ground state.", "In r²SCAN+rVV10, a gap as narrow as this crystal's is often half the real one, or less."], "on_the_method": {"known_error": "None applies, since it gives no value."}}, "run_times": {"this_property": ["The learned potential PET-OMat, first guess at the structure, which DFT may not use (8 atoms): 9 s on 4 vCPUs (AMD EPYC).", "The learned potential PET-OMat, screening and relaxations of candidate slabs, 4 runs (at most 128 atoms): from 42 s (1 face) to 2.8 min (14 faces) on 16 vCPUs, summing to 5.4 min.", "r²SCAN+rVV10 single point, 37 runs: from 15 s (16 atoms, 80 k-points) to 6.5 min (64 atoms, 45 k-points, cell with vacuum) on 16 vCPUs, summing to 70 min.", "r²SCAN+rVV10 single point, 3 runs (8 atoms): from 19 s (150 k-points) to 29 s (140 k-points) on 4 vCPUs (AMD EPYC), summing to 73 s.", "r²SCAN+rVV10 relaxation in a fixed cell, 10 runs (cell with vacuum): from 33 s (24 atoms, 12 k-points, 6 steps) to 5.1 min (64 atoms, 18 k-points, 6 steps) on 16 vCPUs (AMD EPYC), summing to 21 min.", "HSE06 single point with band energies, 2 runs (8 atoms, 75 k-points): 39 s (bands at 3 k-points) and 50 s (bands at 5 k-points) on 16 vCPUs (AMD EPYC).", "r²SCAN+rVV10 single point with band energies (8 atoms, 75 k-points, bands at 1 k-point): 12 s on 4 vCPUs (AMD EPYC).", "r²SCAN+rVV10 single point with band energies, 2 runs (64 atoms, bands at 17 k-points, cell with vacuum): 3.6 min (12 k-points) and 4.1 min (15 k-points) on 16 vCPUs (AMD EPYC).", "HSE06 single point (24 atoms, 12 k-points, cell with vacuum): 17 min on 16 vCPUs (AMD EPYC).", "HSE06 single point, 3 runs (48 atoms, cell with vacuum): from 32 min (6 k-points) to 72 min (8 k-points) on 32 vCPUs (AMD EPYC), summing to 2.4 h.", "Together these used 111 vCPU-hours.", "These runs were for 7 cuts of its faces together."]}}